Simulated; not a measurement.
{"series": "A metal's adatom takes a ligand from the terrace and desorbs (the metal and its face: Mo on Mo(110); the element that it takes: F; the atoms of that element that it already has: 1; its other ligands, which are O atoms: 0)", "what_changes": "the atoms of that element on the cell's terrace", "about": "These values are gathered from the members' own records, and the series may have further members that aren't given here. A pair of members is compared in the methods that have both. The methods disagree on it if two put it in opposite orders, each by more than any stated margin, and it's otherwise too close to tell if one is within that margin. Signs are counted likewise. A percentage is null where the mean size is within the margin. Agreement between methods doesn't show that they're right.", "quantities": [{"quantity": "the barrier to the ligand's uptake, from the lowest earlier minimum, in eV", "methods_and_checks": ["Plane-wave PAW DFT on slabs in the DFT code, with no zero-point terms. A learned potential proposed the structures, r²SCAN+rVV10 converged them, and any other method is a single point on those. This sort of step hasn't been checked against measurements. In a related check of 14 measured bonds of H, O, Cl and I atoms to metals, r²SCAN+rVV10 overbound by a mean 12% (28% in the four with a halogen), where RPBE erred by 5%. RPBE has no dispersion term, so can put a state that dispersion binds, as it does a large adsorbed molecule, far too high. The methods' agreement is therefore also counted without it. Each member's path starts from just one arrangement. So a difference of several tenths of an eV, or as much as a barrier itself, may only reflect the side from which the ligand comes, or a missed path."], "members": [{"member": "1", "note": "Its own record lists a doubt. The barrier counts from before a move of 5.3 Å to the path's start, whose own saddle wasn't located. Its path ends 0.69 eV above the lowest adsorbed product found. ", "r²SCAN+rVV10": 0.76, "rev-vdW-DF2": 0.71, "RPBE": 0.72}, {"member": "4", "note": "Its own record lists a doubt. The barrier counts from before a move of 2.2 Å to the path's start, whose own saddle wasn't located. Its path ends 0.48 eV above the lowest adsorbed product found. ", "r²SCAN+rVV10": 0.85, "rev-vdW-DF2": 0.78, "RPBE": 0.92}], "agreement": {"margin": 0.03, "all methods but RPBE": {"on_each_member's_sign": {"agree": 2, "disagree": 0}, "on_each_pair's_order": {"agree": 1, "disagree": 0}}, "all methods": {"on_each_member's_sign": {"agree": 2, "disagree": 0}, "on_each_pair's_order": {"agree": 1, "disagree": 0}}, "rev-vdW-DF2 against r²SCAN+rVV10": {"on_each_member's_sign": {"agree": 2, "disagree": 0}, "on_each_pair's_order": {"agree": 1, "disagree": 0}, "mean_difference": -0.06, "mean_absolute_difference_as_percent_of_the_mean_size": 7.5, "mean_absolute_difference_in_changes_between_members_as_percent_of_their_mean_size": 22.2}, "RPBE against r²SCAN+rVV10": {"on_each_member's_sign": {"agree": 2, "disagree": 0}, "on_each_pair's_order": {"agree": 1, "disagree": 0}, "mean_difference": 0.015, "mean_absolute_difference_as_percent_of_the_mean_size": 6.8, "mean_absolute_difference_in_changes_between_members_as_percent_of_their_mean_size": 122.2}}}, {"quantity": "the reaction energy of the ligand's uptake, to the lowest adsorbed product found, in eV", "methods_and_checks": ["Plane-wave PAW DFT on slabs in the DFT code, with no zero-point terms. A learned potential proposed the structures, r²SCAN+rVV10 converged them, and any other method is a single point on those. This sort of step hasn't been checked against measurements. In a related check of 14 measured bonds of H, O, Cl and I atoms to metals, r²SCAN+rVV10 overbound by a mean 12% (28% in the four with a halogen), where RPBE erred by 5%. RPBE has no dispersion term, so can put a state that dispersion binds, as it does a large adsorbed molecule, far too high. The methods' agreement is therefore also counted without it."], "members": [{"member": "1", "note": "Its own record lists a doubt.", "r²SCAN+rVV10": -0.16, "rev-vdW-DF2": -0.22, "RPBE": -0.07}, {"member": "4", "note": "Its own record lists a doubt.", "r²SCAN+rVV10": -0.17, "rev-vdW-DF2": -0.23, "RPBE": -0.11}], "agreement": {"margin": 0.03, "all methods but RPBE": {"on_each_member's_sign": {"agree": 2, "disagree": 0}, "on_each_pair's_order": {"agree": 0, "disagree": 0, "too_close_to_tell": 1}}, "all methods": {"on_each_member's_sign": {"agree": 2, "disagree": 0}, "on_each_pair's_order": {"agree": 0, "disagree": 0, "too_close_to_tell": 1}}, "rev-vdW-DF2 against r²SCAN+rVV10": {"on_each_member's_sign": {"agree": 2, "disagree": 0}, "on_each_pair's_order": {"agree": 0, "disagree": 0, "too_close_to_tell": 1}, "mean_difference": -0.06, "mean_absolute_difference_as_percent_of_the_mean_size": 36.4, "mean_absolute_difference_in_changes_between_members_as_percent_of_their_mean_size": null}, "RPBE against r²SCAN+rVV10": {"on_each_member's_sign": {"agree": 2, "disagree": 0}, "on_each_pair's_order": {"agree": 0, "disagree": 0, "too_close_to_tell": 1}, "mean_difference": 0.075, "mean_absolute_difference_as_percent_of_the_mean_size": 45.5, "mean_absolute_difference_in_changes_between_members_as_percent_of_their_mean_size": null}}}, {"quantity": "the desorption energy of the lowest adsorbed product found, in eV", "methods_and_checks": ["Plane-wave PAW DFT on slabs in the DFT code, with no zero-point terms. A learned potential proposed the structures, r²SCAN+rVV10 converged them, and any other method is a single point on those. This sort of step hasn't been checked against measurements. In a related check of 14 measured bonds of H, O, Cl and I atoms to metals, r²SCAN+rVV10 overbound by a mean 12% (28% in the four with a halogen), where RPBE erred by 5%. RPBE has no dispersion term, so can put a state that dispersion binds, as it does a large adsorbed molecule, far too high. The methods' agreement is therefore also counted without it."], "members": [{"member": "1", "note": "Its own record lists a doubt.", "r²SCAN+rVV10": 5.2, "rev-vdW-DF2": 5.48, "RPBE": 4.21}, {"member": "4", "note": "Its own record lists a doubt.", "r²SCAN+rVV10": 5.32, "rev-vdW-DF2": 5.58, "RPBE": 4.31}], "agreement": {"margin": 0.03, "all methods but RPBE": {"on_each_member's_sign": {"agree": 2, "disagree": 0}, "on_each_pair's_order": {"agree": 1, "disagree": 0}}, "all methods": {"on_each_member's_sign": {"agree": 2, "disagree": 0}, "on_each_pair's_order": {"agree": 1, "disagree": 0}}, "rev-vdW-DF2 against r²SCAN+rVV10": {"on_each_member's_sign": {"agree": 2, "disagree": 0}, "on_each_pair's_order": {"agree": 1, "disagree": 0}, "mean_difference": 0.27, "mean_absolute_difference_as_percent_of_the_mean_size": 5.1, "mean_absolute_difference_in_changes_between_members_as_percent_of_their_mean_size": 16.7}, "RPBE against r²SCAN+rVV10": {"on_each_member's_sign": {"agree": 2, "disagree": 0}, "on_each_pair's_order": {"agree": 1, "disagree": 0}, "mean_difference": -1.0, "mean_absolute_difference_as_percent_of_the_mean_size": 19.0, "mean_absolute_difference_in_changes_between_members_as_percent_of_their_mean_size": 16.7}}}, {"quantity": "the reaction energy, to the product in the gas, in eV", "methods_and_checks": ["Plane-wave PAW DFT on slabs in the DFT code, with no zero-point terms. A learned potential proposed the structures, r²SCAN+rVV10 converged them, and any other method is a single point on those. This sort of step hasn't been checked against measurements. In a related check of 14 measured bonds of H, O, Cl and I atoms to metals, r²SCAN+rVV10 overbound by a mean 12% (28% in the four with a halogen), where RPBE erred by 5%. RPBE has no dispersion term, so can put a state that dispersion binds, as it does a large adsorbed molecule, far too high. The methods' agreement is therefore also counted without it."], "members": [{"member": "1", "note": "Its own record lists a doubt.", "r²SCAN+rVV10": 5.03, "rev-vdW-DF2": 5.26, "RPBE": 4.13}, {"member": "4", "note": "Its own record lists a doubt.", "r²SCAN+rVV10": 5.15, "rev-vdW-DF2": 5.35, "RPBE": 4.2}], "agreement": {"margin": 0.03, "all methods but RPBE": {"on_each_member's_sign": {"agree": 2, "disagree": 0}, "on_each_pair's_order": {"agree": 1, "disagree": 0}}, "all methods": {"on_each_member's_sign": {"agree": 2, "disagree": 0}, "on_each_pair's_order": {"agree": 1, "disagree": 0}}, "rev-vdW-DF2 against r²SCAN+rVV10": {"on_each_member's_sign": {"agree": 2, "disagree": 0}, "on_each_pair's_order": {"agree": 1, "disagree": 0}, "mean_difference": 0.215, "mean_absolute_difference_as_percent_of_the_mean_size": 4.2, "mean_absolute_difference_in_changes_between_members_as_percent_of_their_mean_size": 25.0}, "RPBE against r²SCAN+rVV10": {"on_each_member's_sign": {"agree": 2, "disagree": 0}, "on_each_pair's_order": {"agree": 1, "disagree": 0}, "mean_difference": -0.925, "mean_absolute_difference_as_percent_of_the_mean_size": 18.2, "mean_absolute_difference_in_changes_between_members_as_percent_of_their_mean_size": 41.7}}}]}